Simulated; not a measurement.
{"formula": "Ba4PSe2Cl", "space_group": "P2/m", "property": "electric field gradients and quadrupole couplings", "method": {"name": "r²SCAN+rVV10", "program": "dft", "known_error": "In our tests on 74 crystals, 83 quadrupole couplings of various elements lay typically 10% from the measured ones, and within 25% four times in five, though small ones can be far off."}, "notes": ["The gradients are for atoms at rest. Vzz is the tensor's principal value of largest size. A coupling is the size of eQVzz/h, for the isotope's tabulated quadrupole moment Q (Stone, IAEA, INDC(NDS)-0833, 2021). A site's number counts its element's sites in the structure's order."], "caution": "The crystal's structure or ground state is in some doubt; see the notes after the results.", "values": {"sites": {"Ba1": {"Vzz_1e21_V_per_m2": -12.7, "asymmetry": 0.12, "isotope": "137Ba", "quadrupole_coupling_size_MHz": 72.2, "highest_NQR_line_MHz": 36.2}, "Ba2": {"Vzz_1e21_V_per_m2": 10.2, "asymmetry": 0.08, "isotope": "137Ba", "quadrupole_coupling_size_MHz": 58.0, "highest_NQR_line_MHz": 29.0}, "P": {"Vzz_1e21_V_per_m2": 0.96, "asymmetry": 0.11}, "Se1": {"Vzz_1e21_V_per_m2": -3.16, "asymmetry": 0.54}, "Se2": {"Vzz_1e21_V_per_m2": 3.14, "asymmetry": 0.69}, "Cl": {"Vzz_1e21_V_per_m2": -1.43, "asymmetry": 0.42, "Vzz_axis": "towards a neighbouring Ba", "isotope": "35Cl", "quadrupole_coupling_size_MHz": 2.83, "highest_NQR_line_MHz": 1.46}}}, "structure": {"cell": {"a": 8.018, "b": 4.658, "c": 7.996, "beta": 109}, "sites": [["Ba", "2m", 0.2517, 0, 0.7644], ["Ba", "2n", 0.2425, 0.5, 0.2392], ["P", "1a", 0, 0, 0], ["Se", "1e", 0.5, 0.5, 0], ["Se", "1g", 0.5, 0, 0.5], ["Cl", "1f", 0, 0.5, 0.5]], "relaxed_in": "r²SCAN+rVV10", "starting_structure": "a calculated one from the Alexandria database"}, "ground_state": {"method": "r²SCAN+rVV10", "program": "dft", "energy_above_hull_meV_per_atom": 25, "magnetic_order": "none"}, "notes_on_the_results": {"notes": ["By Löwdin's projections, Cl's p orbital along the axis of Vzz holds 1.83 electrons, and the two across it 1.82 each on average. These counts move charge from anions to cations, so they compare only between sites with like neighbours, and to about 0.03 electron. In our tests an imbalance of under 0.2 electron followed the gradient poorly.", "The remaining notes are on the crystal's structure and ground state.", "At its size, the gap in r²SCAN+rVV10 is typically 20 to 40% too narrow, by our tests, and can be under half the real one."]}, "run_times": {"this_property": ["r²SCAN+rVV10 single point with electric field gradients (8 atoms, 128 k-points): 34 s on 4 vCPUs (Intel Xeon).", "r²SCAN+rVV10 single point (8 atoms, 128 k-points): 34 s on 4 vCPUs (Intel Xeon).", "Together these used 4.5 vCPU-minutes."]}}